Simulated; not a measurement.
{"formula": "KAuF4", "space_group": "I4/mcm", "property": "large polarons", "method": {"name": "r²SCAN, by Fröhlich's model and Feynman's solution of it, from the band masses, the Born charges and the vibrations at Γ", "program": "dft", "known_error": "In our tests on six simple semiconductors and halides, the electrons' coupling lay within 20% of the value that follows from measurements in five (listed by Devreese, arXiv:cond-mat/0004497) and was half of it in CuCl (whose measured phonon we took from memory), and holes, edges of d or f bands and compounds of Pb, Bi or Po weren't tested."}, "notes": ["Spin–orbit coupling is left out. Where an edge is made of the levels of Au, other than s levels, it can change that carrier's mass severalfold, and the other values change with the mass.", "Masses are in electron masses, at the polar phonons' energy from each band edge, and α is the Fröhlich coupling. The model leaves out short-range forces, which can trap a carrier whatever its α.", "Here k is in the reciprocal vectors of the cell that is given.", "The remaining notes are on the crystal's structure and ground state.", "In our tests on compounds of Rh, Ir, Pd, Pt or Au with oxygen or a halogen, the gap in r²SCAN was typically 30 to 50% narrower than HSE06's, which may itself be too wide.", "With spin–orbit coupling a gap in r²SCAN is usually too narrow, so it needn't be nearer the real one than the gap without."], "structure": {"cell": {"a": 5.983, "c": 11.408}, "sites": [["K", "4a", 0, 0, 0.25], ["Au", "4d", 0, 0.5, 0], ["F", "16l", 0.1631, 0.6631, 0.1187]], "relaxed_in": "r²SCAN", "starting_structure": "a measured one from the Crystallography Open Database"}, "values": {"electron_frohlich_coupling": 9.26, "electron_polaron_binding_meV": null, "electron_polaron_mass_m_e": null, "hole_frohlich_coupling": null, "hole_polaron_binding_meV": null, "hole_polaron_mass_m_e": null, "mean_longitudinal_polar_phonon_meV": 28}, "ground_state": {"method": "r²SCAN", "program": "dft", "energy_above_hull_meV_per_atom": 0, "magnetic_order": "none"}, "notes_on_the_results": {"notes": ["ε∞ is 2.28 and ε₀ is 4.22, and 1/ε∞ − 1/ε₀, as a mean over directions, is 0.201. The longitudinal polar modes that screen most lie between 9 and 77 meV. One mean stands for them only roughly.", "Electrons, at the zone-boundary point k = (0.5, 0.5, 0): the conductivity mass is 3.4, and α uses ⟨√m⟩² = 3.8. Summed over the polar modes, α is 9.26, and with a mean phonon of 28 meV the length √(ħ/2mω) is 6.0 Å. The polaron is bound by 336 meV, and its mass is 450. With the band's anisotropy, the coupling is taken to add to the polaron's mass as α = 10.35 would in a round band. By direction and band, the masses run from about 1.8 to 7.4 or more, so one mass stands for them only roughly. The polaron's binding and mass count as no value, since so strongly coupled a carrier may well trap itself and hop, which a large polaron's model doesn't describe.", "Holes, at the zone-boundary point k = (0, 0, 1): the conductivity mass is 3.4, and α uses ⟨√m⟩² = 3.5. Summed over the polar modes, α is 8.65, and with a mean phonon of 29 meV the length √(ħ/2mω) is 6.2 Å. The polaron is bound by 310 meV, and its mass is 200. The polaron's binding and mass are unsure, since so strongly coupled a carrier may well trap itself and hop, which a large polaron's model doesn't describe. None of these numbers for the holes counts as a value, since in r²SCAN another valley at the zone-boundary point k = (0.5, 0.5, 0), or a flat stretch of the band, lies within 0.05 eV of their edge, and the model leaves that out."]}, "run_times": {"this_property": ["r²SCAN DFPT Γ-point phonons, permittivity and Born charges with their ground state (12 atoms, 75 k-points, further k-points of its own for the field's response): 23 s on 16 vCPUs (AMD EPYC).", "r²SCAN single point with band energies, 5 runs (12 atoms, 75 k-points): from 6 s (bands at 3 k-points) to 12 s (bands at 49 k-points) on 4 vCPUs (AMD EPYC), summing to 46 s.", "Together these used 9.2 vCPU-minutes."]}}